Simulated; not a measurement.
{"formula": "TiRu3O8", "space_group": "Immm", "property": "magnetic moments under pressure", "method": {"name": "r²SCAN, from cells of slightly less and more volume with the shape and atoms relaxed, at 0 K", "program": "dft", "known_error": "In our tests of r²SCAN on three strongly magnetic metals, the net moment's fall with pressure was within 12% of the measured one in two of them, but three times too small in YFe₂, and in 29 crystals whose d ln m/d ln V was 1 or more, another meta-GGA found no magnetic order in half, and typically differed by a factor of two in the rest."}, "notes": ["The remaining notes are on the crystal's structure and ground state.", "Without a U, r²SCAN can turn an insulating oxide or halide with moments into a metal.", "r²SCAN can give a metal moments that are too large, or that the real one lacks, and can choose the wrong order."], "caution": "The crystal's structure or ground state is in some doubt; see the notes after the results.", "structure": {"cell": {"a": 5.901, "b": 6.562, "c": 6.548}, "sites": [["Ti", "2a", 0, 0, 0], ["Ru", "2b", 0, 0.5, 0.5], ["Ru", "4f", 0.2579, 0.5, 0], ["O", "4g", 0, 0.3082, 0], ["O", "4h", 0, 0.2101, 0.5], ["O", "8m", 0.2402, 0, 0.2002]], "relaxed_in": "r²SCAN", "starting_structure": "an ordered model of a disordered alloy, made by putting other elements into a structure from the Materials Project or the Crystallography Open Database and relaxing it with the learned potential PET-OMat"}, "values": {"log_moment_slope_with_log_volume": 1.06, "hydrostatic_bulk_modulus_GPa": 255}, "ground_state": {"method": "r²SCAN", "program": "dft", "energy_above_hull_meV_per_atom": 43, "magnetic_order": "antiferromagnetic", "kind_of_order_is_decided_in_this_method": false}, "notes_on_the_results": {"notes": ["With 2% less and more volume (steps of 0.02 in ln V), and the shape and atoms relaxed, in the same magnetic order, the pressure changes by +5.36 and −4.86 GPa, which is a bulk modulus of 255 GPa. Each 1% of volume changes a by 0.30%, b by 0.37% and c by 0.33%.", "The integral of the spin density's size, which is 0.39 μB per atom, changes by −2.19% when squeezed and by +2.04% when stretched, so d ln m/d ln V is 1.06.", "The remaining notes are on the crystal's structure and ground state.", "The magnetic order is undecided, since the lowest states are too close to rank with confidence.", "The ground state leaves out spin–orbit coupling, which is strong on Ru, and can change or remove the moments, and with them the order and any gap."]}, "run_times": {"this_property": ["r²SCAN relaxation in a fixed cell, 6 runs (24 atoms, 360 k-points, spin-polarised): from 24 s (1 step) to 44 s (4 steps) on 16 vCPUs (AMD EPYC), summing to 3.6 min."]}}